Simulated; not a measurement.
{"formula": "ScSb3Te6", "space_group": "R-3m", "property": "point defect", "of": {"defect": "Sb on Te's site", "site": ["Te", "6c", 0, 0, 0.2133]}, "method": {"name": "HSE06 supercell at one k-point, with the atoms relaxed from where r²SCAN+rVV10 left them after a search in PBEsol, and corrected for its size, with r²SCAN+rVV10's changes of energy in a larger supercell of 120 atoms", "program": "VASP 6.6.1, with our DFT code for the band gap and the permittivities, and pydefect 0.10.1 for the correction", "known_error": "This sort of defect wasn't checked systematically, but donors' levels deeper than 0.1 eV were 0.3 eV from measured ones on average, and anion vacancies' 0.5 eV; those tests had no larger supercell and no relaxation in the hybrid."}, "notes": ["Only the nearest neighbours are listed, so longer bonds may be left out. An element's sites are numbered in the order in which the structure lists them.", "The remaining notes are on the crystal's structure and ground state.", "Without spin–orbit coupling, a narrow gap in r²SCAN+rVV10 of a compound of Sb, Te, Hg or Tl can be too wide as well as too narrow."], "caution": "Some of these results are doubtful; see the notes after them.", "values": {"host_band_gap_eV": 1.02, "stable_charges": [0, -1], "transition_levels": [{"charges": "0/-1", "above_valence_band_eV": null, "below_conduction_band_eV": null}]}, "structure": {"cell": {"a": 8.486, "c": 31.159}, "sites": [["Sc", "6c", 0, 0, 0.3897], ["Sb", "18h", 0.166, 0.834, 0.9348], ["Te", "3a", 0, 0, 0], ["Te", "6c", 0, 0, 0.2133], ["Te", "9e", 0.5, 0, 0], ["Te", "18h", 0.1575, 0.8425, 0.5524]], "relaxed_in": "r²SCAN+rVV10", "starting_structure": "an ordered model of a disordered alloy, made by putting other elements into a structure from the Materials Project or the Crystallography Open Database and relaxing it with the learned potential PET-OMat"}, "ground_state": {"method": "r²SCAN+rVV10", "program": "our DFT code", "energy_above_hull_meV_per_atom": 8, "magnetic_order": "none"}, "notes_on_the_results": {"notes": ["Charges from +1 to −1 were calculated, in a supercell of 60 atoms whose images lie 11.5 Å apart. There, at one mean-value k-point, away from Γ, VASP relaxed 29 defect structures with PBEsol, and then, with r²SCAN+rVV10, the best at each charge that the defect held. A relaxation stops, often at its first step in the second functional, once it is predicted to gain under 4 meV more in the first or 8 meV in the second, and that gain is counted. One that runs out of steps may have up to 50 meV left. The size correction (after Kumagai and Oba) uses a static permittivity of 17 to 76 by axis. Each of three sites of Te had its own search through the charges. The numbers here are for the site Te2, on which the defect costs least in r²SCAN+rVV10, to within 0.05 eV, at a charge of +1. Of the four sites that Te has, only three were calculated.", "VASP then relaxed the perfect cell and three of the defect's structures in HSE06, on the same lattice but without dispersion forces. The perfect cell's atoms moved by up to 0.07 Å, which gained 0.12 eV, and the defect's structures were given the same moves beforehand. The valence-band top is the perfect cell's highest level, moved by r²SCAN's step from its k-point to the true top. The gap of 1.02 eV is HSE06's by our DFT code on r²SCAN's structure, plus the 0.04 eV by which relaxing widened it at the cell's k-point. These values leave out spin–orbit coupling, which narrows the ground state's gap by 0.08 eV.", "A carrier is widely spread in the hybrid. In so small a cell its exchange with itself and the size correction then make its level too deep, so that isn't settled. In our tests such acceptors came out 0.15 to 0.35 eV deeper than measured.", "With r²SCAN+rVV10, VASP also relaxed the states that are stable or nearly so in a larger supercell, of 120 atoms whose images lie 16.6 Å apart, and corrected them likewise. That changed their energies by +0.12 eV at +1, +0.02 eV at 0 and +0.03 eV at −1. HSE06 wasn't run in that cell, and its energies at those charges are given the same changes.", "As the Fermi level rises through the gap, the defect's charge goes from 0 to −1. (0/−1) isn't settled, and came out 0.08 eV above the valence-band top and 0.94 eV below the conduction-band bottom. No positive state was found to be stable in the gap (though the crossing (+1/0) lies only 0.05 eV inside the valence band).", "Counting from the valence-band top, the study from r²SCAN+rVV10's energies, in HSE06's gap of 0.98 eV on r²SCAN's structure, has (0/−1) at 0.02 eV.", "At a charge of −1, it has 3 Sb at 2.91 Å, where Te had 3 Sb at 2.98 Å. At a charge of 0, with one unpaired electron, it has 3 Sb at 2.91 Å, where Te had 3 Sb at 2.98 Å.", "At a charge of +1 it can rearrange, but the best such structure that was found misses being stable by 0.05 eV where it comes nearest: it has 1 Te at 2.80 Å and 2 Sb at 2.99 Å, where Te had 3 Sb at 2.98 Å (of which 1 Sb is now 3.72 Å away), and lies 0.6 Å off the site, and one Te atom has moved 0.7 Å towards the defect's site.", "The defect's own relaxation in HSE06 gained 0.06 eV at +1, 0.01 eV at 0 and 0.02 eV at −1. At a charge of 0 a carrier has a wide orbital, which in so small a cell gains up to 0.07 eV too much by exchange with itself, so it may be bound that much less.", "The levels on the other sites are only for information, and are from r²SCAN+rVV10's energies in the first supercell, counted from HSE06's valence-band top. On Te1 it costs 0.25 eV more in mid-gap, and has (0/−1) shallow, under 0.01 eV from the valence-band top by a hydrogen-like model. On Te3 it costs 0.39 eV more in mid-gap, and has (0/−1) shallow, under 0.01 eV from the valence-band top by a hydrogen-like model."]}, "run_times": {"this_property": ["Our DFT code, r²SCAN single point (20 atoms, 16 k-points): 10 s on 4 vCPUs (AMD EPYC).", "Our DFT code, r²SCAN single point (20 atoms, 108 k-points): 12 s on 16 vCPUs (AMD EPYC).", "Our DFT code, r²SCAN single point with band energies, 2 runs (20 atoms, 49 k-points): 12 s (bands at 19 k-points) and 15 s (bands at 39 k-points) on 16 vCPUs (AMD EPYC).", "Our DFT code, r²SCAN single point with band energies (20 atoms, 36 k-points, bands at 4 k-points): 14 s on 4 vCPUs (AMD EPYC).", "Our DFT code, HSE06 single point with band energies (20 atoms, 25 k-points, bands at 4 k-points): 2.4 min on 32 vCPUs (AMD EPYC).", "Our DFT code, r²SCAN DFPT Γ-point phonons, permittivity and Born charges with their ground state (20 atoms, 49 k-points, 196-point k-mesh for the density and further k-points of its own for the field's response): 9.3 min on 16 vCPUs (AMD EPYC).", "pydefect, finite-size charge corrections, 30 runs: 2 to 3 s each on 4 vCPUs, summing to 69 s.", "Its runs, timed or not, include those on the perfect crystal, and the semilocal search for the defect's structures."]}}